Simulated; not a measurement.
{"formula": "Pd3GaO6", "space_group": "Cmmm", "property": "magnetic moments under pressure", "method": {"name": "r²SCAN, from cells of slightly less and more volume with the shape and atoms relaxed, at 0 K", "program": "dft", "known_error": "In our tests of r²SCAN on three strongly magnetic metals, the net moment's fall with pressure was within 12% of the measured one in two of them, but three times too small in YFe₂, and in 29 crystals whose d ln m/d ln V was 1 or more, another meta-GGA found no magnetic order in half, and typically differed by a factor of two in the rest."}, "notes": ["The remaining notes are on the crystal's structure and ground state.", "Without a U, r²SCAN can turn an insulating oxide or halide with moments into a metal.", "r²SCAN can give a metal moments that are too large, or that the real one lacks, and can choose the wrong order."], "caution": "Some of these results are doubtful; see the notes after them.", "values": {"log_moment_slope_with_log_volume": 0.81, "hydrostatic_bulk_modulus_GPa": 192}, "structure": {"cell": {"a": 7.238, "b": 9.895, "c": 3.088}, "sites": [["Pd", "2a", 0, 0, 0], ["Pd", "4f", 0.25, 0.25, 0.5], ["Ga", "2b", 0.5, 0, 0], ["O", "4j", 0, 0.3677, 0.5], ["O", "8p", 0.2093, 0.1246, 0]], "relaxed_in": "r²SCAN", "starting_structure": "a calculated one from the Alexandria database"}, "ground_state": {"method": "r²SCAN", "program": "dft", "energy_above_hull_meV_per_atom": 77, "magnetic_order": "antiferromagnetic"}, "notes_on_the_results": {"notes": ["With 2% less and more volume (steps of 0.02 in ln V), and the shape and atoms relaxed, in the same magnetic order, the pressure changes by +4.05 and −3.65 GPa, which is a bulk modulus of 192 GPa. Each 1% of volume changes a by 0.47%, b by 0.27% and c by 0.26%.", "The integral of the spin density's size, which is 0.07 μB per atom, changes by −1.69% when squeezed and by +1.57% when stretched, so d ln m/d ln V is 0.81.", "A small strain leads to a lower energy, so the structure may be unstable, and these results are for it with its symmetry kept."]}, "run_times": {"this_property": ["r²SCAN relaxation in a fixed cell, 6 runs (20 atoms, 384 k-points, spin-polarised): from 48 s (3 steps) to 98 s (4 steps) on 16 vCPUs, summing to 7.2 min."]}}